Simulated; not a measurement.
{"formula": "C2H5N3OS", "space_group": "P2_1/c", "property": "phonon spectrum", "method": {"name": "harmonic phonons by finite displacements in r²SCAN+rVV10", "program": "The DFT code for the forces and phonopy 4.13 for the interpolation, with our own scripts for the force constants and sums", "known_error": "In our tests of r²SCAN on insulators without moments, the highest optical frequency at Γ, without any longitudinal shift, was typically 1.3% from the measured one (91 crystals) and the entropy at 298 K 1.2% (62), with nine in ten within about 6 and 4%, but one soft polar mode was 30% too low."}, "notes": ["The force constants are from frozen waves at 8 distinct wavevectors, on a superlattice that is at least 14 Å across.", "The LO–TO splitting is from Born charges and ε∞ found by perturbation theory with r²SCAN.", "The optical frequencies at Γ are without the shift of the longitudinal modes.", "The sums over the modes are given whether or not the crystal survives to each temperature, and leave out anharmonicity and thermal expansion.", "The low modes, which move whole molecules or free atoms against one another, weren't tested against measurement.", "An instability between the calculated wavevectors could be missed, as could a weak one to a uniform strain.", "The Debye temperature is that of a Debye spectrum with the same mean frequency, and can lie far from the usual one, which rests on the sound waves.", "The dispersion's lines are in the reciprocal axes of the conventional cell, and run from Γ up to the wave that doubles the primitive cell. A point with * is interpolated, which is least sure for the lowest branches, and can make a real mode imaginary. At ζ = 0 the longitudinal modes have their shift for that direction. Only the lowest and the highest modes are listed, and … stands for the rest.", "Wavevectors q are in the reciprocal axes of the conventional cell.", "The remaining notes are on the crystal's structure and ground state.", "In a crystal of molecules, the gap in r²SCAN+rVV10 was typically 35 to 45% narrower than by G₀W₀ in our tests."], "values": {"has_imaginary_modes": false, "highest_frequency_cm-1": 3541, "optical_frequencies_at_gamma_cm-1": [51, 63, 69, 71, 75, 77, 86, 86, 89, 97, 97, 104, 112, 113, 118, 120, 121, 128, 135, 141, 146, 148, 150, 153, 165, 174, 180, 184, 197, 252, 262, 267, 269, 322, 324, 328, 332, 378, 379, 386, 395, 436, 437, 438, 444, 480, 492, 499, 516, 526, 528, 541, 545, 592, 606, 613, 615, 624, 629, 644, 652, 667, 671, 678, 717, 775, 781, 789, 809, 825, 836, 839, 855, 870, 870, 873, 874, 1015, 1015, 1016, 1017, 1041, 1042, 1043, 1043, 1112, 1113, 1120, 1124, 1239, 1241, 1242, 1244, 1309, 1314, 1326, 1330, 1381, 1382, 1382, 1385, 1477, 1478, 1483, 1494, 1518, 1519, 1526, 1538, 1547, 1549, 1562, 1569, 1640, 1641, 1642, 1644, 1681, 1692, 1703, 1727, 3051, 3051, 3052, 3052, 3120, 3120, 3141, 3148, 3332, 3334, 3340, 3346, 3418, 3425, 3434, 3439, 3533, 3533, 3536, 3536], "highest_longitudinal_frequency_at_gamma_cm-1": 3541, "frequencies_at_zone_boundary_cm-1": {"q = (1/2, 0, 0)": [32, 45, 49, 55, 60, 73, 76, 80, 82, 83, 85, 92, 94, 96, 97, 112, 114, 115, 116, 120, 126, 135, 136, 143, 149, 151, 154, 165, 170, 177, 183, 187, 267, 273, 280, 289, 319, 319, 326, 331, 364, 384, 389, 390, 440, 440, 441, 442, 480, 492, 499, 516, 524, 533, 536, 537, 592, 606, 613, 616, 634, 635, 639, 640, 670, 683, 691, 708, 775, 780, 784, 806, 827, 838, 841, 848, 864, 875, 880, 881, 1012, 1014, 1017, 1018, 1039, 1039, 1044, 1045, 1111, 1116, 1120, 1122, 1228, 1240, 1243, 1253, 1317, 1319, 1328, 1333, 1381, 1382, 1384, 1387, 1478, 1480, 1482, 1488, 1516, 1517, 1525, 1540, 1548, 1552, 1569, 1570, 1640, 1642, 1643, 1645, 1685, 1694, 1703, 1705, 3051, 3051, 3052, 3052, 3121, 3122, 3138, 3146, 3330, 3336, 3343, 3346, 3419, 3425, 3435, 3440, 3533, 3533, 3536, 3540], "q = (0, 1/2, 0)": [38, 38, 40, 40, 64, 64, 73, 73, 78, 78, 96, 96, 97, 97, 105, 105, 111, 111, 118, 118, 135, 135, 144, 144, 148, 148, 158, 158, 181, 181, 195, 195, 254, 254, 266, 266, 323, 323, 331, 331, 382, 382, 393, 393, 436, 436, 442, 442, 484, 484, 508, 508, 532, 532, 538, 538, 609, 609, 613, 613, 636, 636, 638, 638, 674, 674, 696, 696, 788, 788, 794, 794, 835, 835, 842, 842, 870, 870, 876, 876, 1015, 1015, 1017, 1017, 1042, 1042, 1042, 1042, 1116, 1116, 1118, 1118, 1241, 1241, 1245, 1245, 1318, 1318, 1324, 1324, 1382, 1382, 1384, 1384, 1479, 1479, 1485, 1485, 1520, 1520, 1532, 1532, 1549, 1549, 1566, 1566, 1642, 1642, 1650, 1650, 1697, 1697, 1708, 1708, 3051, 3051, 3051, 3051, 3121, 3121, 3163, 3163, 3338, 3338, 3348, 3348, 3421, 3421, 3438, 3438, 3534, 3534, 3535, 3535], "q = (0, 0, 1/2)": [41, 41, 44, 44, 59, 59, 62, 62, 78, 78, 90, 90, 104, 104, 109, 109, 116, 116, 126, 126, 134, 134, 140, 140, 153, 153, 159, 159, 176, 176, 190, 190, 257, 257, 269, 269, 325, 325, 328, 328, 378, 378, 391, 391, 436, 436, 441, 441, 494, 494, 518, 518, 527, 527, 551, 551, 603, 603, 611, 611, 626, 626, 647, 647, 666, 666, 700, 700, 780, 780, 799, 799, 828, 828, 850, 850, 872, 872, 873, 873, 1016, 1016, 1016, 1016, 1041, 1041, 1043, 1043, 1112, 1112, 1123, 1123, 1240, 1240, 1244, 1244, 1313, 1313, 1329, 1329, 1381, 1381, 1386, 1386, 1477, 1477, 1496, 1496, 1518, 1518, 1533, 1533, 1548, 1548, 1565, 1565, 1641, 1641, 1643, 1643, 1687, 1687, 1726, 1726, 3051, 3051, 3052, 3052, 3120, 3120, 3150, 3150, 3333, 3333, 3344, 3344, 3431, 3431, 3433, 3433, 3533, 3533, 3536, 3536], "q = (1/2, 0, 1/2)": [42, 42, 56, 56, 61, 61, 76, 76, 81, 81, 90, 90, 100, 100, 109, 109, 119, 119, 121, 121, 129, 129, 138, 138, 146, 146, 159, 159, 167, 167, 189, 189, 269, 269, 286, 286, 322, 322, 325, 325, 371, 371, 390, 390, 440, 440, 441, 441, 494, 494, 511, 511, 528, 528, 538, 538, 603, 603, 611, 611, 636, 636, 638, 638, 675, 675, 701, 701, 777, 777, 795, 795, 830, 830, 846, 846, 869, 869, 881, 881, 1012, 1012, 1018, 1018, 1039, 1039, 1045, 1045, 1113, 1113, 1121, 1121, 1234, 1234, 1247, 1247, 1317, 1317, 1330, 1330, 1383, 1383, 1385, 1385, 1480, 1480, 1485, 1485, 1516, 1516, 1533, 1533, 1549, 1549, 1571, 1571, 1640, 1640, 1644, 1644, 1695, 1695, 1700, 1700, 3051, 3051, 3052, 3052, 3121, 3121, 3144, 3144, 3332, 3332, 3345, 3345, 3428, 3428, 3434, 3434, 3533, 3533, 3538, 3538], "q = (0, 1/2, 1/2)": [44, 44, 47, 47, 64, 64, 65, 65, 81, 81, 85, 85, 101, 101, 108, 108, 115, 115, 124, 124, 138, 138, 138, 138, 146, 146, 156, 156, 181, 181, 196, 196, 255, 255, 266, 266, 325, 325, 328, 328, 380, 380, 394, 394, 438, 438, 439, 439, 497, 497, 501, 501, 536, 536, 536, 536, 610, 610, 612, 612, 634, 634, 637, 637, 678, 678, 687, 687, 789, 789, 792, 792, 833, 833, 844, 844, 871, 871, 876, 876, 1015, 1015, 1016, 1016, 1042, 1042, 1042, 1042, 1116, 1116, 1118, 1118, 1242, 1242, 1243, 1243, 1318, 1318, 1325, 1325, 1383, 1383, 1384, 1384, 1482, 1482, 1484, 1484, 1520, 1520, 1533, 1533, 1549, 1549, 1566, 1566, 1643, 1643, 1647, 1647, 1701, 1701, 1706, 1706, 3051, 3051, 3052, 3052, 3121, 3121, 3159, 3159, 3341, 3341, 3342, 3342, 3428, 3428, 3434, 3434, 3534, 3534, 3534, 3534], "q = (1/2, 1/2, 0)": [45, 45, 56, 56, 65, 65, 71, 71, 81, 81, 86, 86, 93, 93, 111, 111, 116, 116, 120, 120, 132, 132, 144, 144, 150, 150, 156, 156, 173, 173, 184, 184, 270, 270, 286, 286, 320, 320, 330, 330, 370, 370, 389, 389, 440, 440, 441, 441, 484, 484, 508, 508, 530, 530, 537, 537, 608, 608, 615, 615, 630, 630, 653, 653, 662, 662, 696, 696, 786, 786, 791, 791, 832, 832, 841, 841, 873, 873, 879, 879, 1014, 1014, 1016, 1016, 1042, 1042, 1042, 1042, 1116, 1116, 1118, 1118, 1236, 1236, 1249, 1249, 1323, 1323, 1326, 1326, 1381, 1381, 1386, 1386, 1478, 1478, 1484, 1484, 1519, 1519, 1530, 1530, 1550, 1550, 1570, 1570, 1643, 1643, 1648, 1648, 1688, 1688, 1702, 1702, 3051, 3051, 3051, 3051, 3122, 3122, 3150, 3150, 3339, 3339, 3341, 3341, 3421, 3421, 3438, 3438, 3535, 3535, 3536, 3536], "q = (1/2, 1/2, 1/2)": [55, 55, 58, 58, 66, 66, 70, 70, 82, 82, 84, 84, 87, 87, 106, 106, 120, 120, 128, 128, 135, 135, 139, 139, 152, 152, 154, 154, 172, 172, 182, 182, 269, 269, 287, 287, 323, 323, 326, 326, 370, 370, 388, 388, 440, 440, 440, 440, 495, 495, 502, 502, 533, 533, 535, 535, 610, 610, 613, 613, 630, 630, 650, 650, 663, 663, 694, 694, 787, 787, 788, 788, 834, 834, 840, 840, 875, 875, 878, 878, 1014, 1014, 1015, 1015, 1042, 1042, 1042, 1042, 1116, 1116, 1118, 1118, 1242, 1242, 1242, 1242, 1323, 1323, 1325, 1325, 1383, 1383, 1385, 1385, 1481, 1481, 1482, 1482, 1520, 1520, 1530, 1530, 1550, 1550, 1569, 1569, 1644, 1644, 1646, 1646, 1695, 1695, 1697, 1697, 3051, 3051, 3052, 3052, 3122, 3122, 3149, 3149, 3338, 3338, 3342, 3342, 3427, 3427, 3434, 3434, 3536, 3536, 3536, 3536]}, "dispersion_cm-1": {"(ζ, 0, 0)": {"ζ = 0": [0, 0, 0, 51, 63, 69, 71, 75, 77, 86, 86, 89, 97, 97, 104, 112, 113, 118, "…", 3439, 3533, 3533, 3536, 3540], "ζ = 1/4*": [20, 28, 49, 51, 58, 72, 75, 79, 80, 84, 85, 87, 90, 98, 105, "…", 3439, 3533, 3533, 3536, 3540], "ζ = 1/2": [32, 45, 49, 55, 60, 73, 76, 80, 82, 83, 85, 91, 94, 96, 97, "…", 3440, 3533, 3533, 3536, 3540]}, "(0, ζ, 0)": {"ζ = 0": [0, 0, 0, 52, 63, 69, 75, 77, 79, 86, 86, 89, 97, 97, 104, 112, 113, 120, "…", 3439, 3533, 3533, 3536, 3536], "ζ = 1/4*": [20, 29, 42, 52, 60, 65, 67, 71, 73, 86, 88, 95, 96, 99, 105, "…", 3439, 3533, 3534, 3535, 3536], "ζ = 1/2": [38, 38, 40, 40, 64, 64, 73, 73, 78, 78, 96, 96, 97, 97, 105, 105, 111, 111, 118, 118, 135, 135, 144, 144, 148, 148, 158, 158, 181, 181, "…", 3348, 3348, 3421, 3421, 3438, 3438, 3534, 3534, 3535, 3535]}, "(0, 0, ζ)": {"ζ = 0": [0, 0, 0, 51, 63, 69, 71, 75, 81, 86, 86, 91, 97, 97, 104, 113, 118, 119, "…", 3439, 3533, 3533, 3536, 3537], "ζ = 1/4*": [22, 22, 31, 52, 62, 63, 68, 72, 75, 83, 84, 96, 101, 105, 109, "…", 3438, 3533, 3533, 3536, 3537], "ζ = 1/2": [41, 41, 44, 44, 59, 59, 62, 62, 78, 78, 90, 90, 104, 104, 109, 109, 116, 116, 126, 126, 134, 134, 140, 140, 153, 153, 159, 159, 176, 176, "…", 3344, 3344, 3431, 3431, 3433, 3433, 3533, 3533, 3537, 3537]}}, "density_of_states": {"bin_width_cm-1": 200, "percent_of_modes": [22, 8, 9, 11, 6, 8, 8, 8, 6, 0, 0, 0, 0, 0, 0, 6, 3, 6]}, "mean_frequency_cm-1": 1092, "mean_frequency_by_element_cm-1": {"C": 906, "H": 1690, "O": 459, "N": 715, "S": 237}, "debye_temperature_of_the_mean_frequency_K": 2094, "widest_gap_cm-1": 1324, "branch_groups": [{"branches": 32, "range_cm-1": [0, 200], "kinetic_energy_percent": {"N": 35, "S": 25, "O": 21, "C": 14}}, {"branches": 4, "range_cm-1": [252, 289], "kinetic_energy_percent": {"N": 30, "C": 29, "H": 22, "S": 11}}, {"branches": 4, "range_cm-1": [319, 332], "kinetic_energy_percent": {"N": 41, "O": 35, "C": 10}}, {"branches": 4, "range_cm-1": [364, 403], "kinetic_energy_percent": {"N": 41, "C": 19, "S": 17, "H": 15}}, {"branches": 4, "range_cm-1": [436, 444], "kinetic_energy_percent": {"N": 61, "H": 23}}, {"branches": 8, "range_cm-1": [480, 554], "kinetic_energy_percent": {"H": 50, "N": 24, "S": 20}}, {"branches": 4, "range_cm-1": [592, 616], "kinetic_energy_percent": {"C": 45, "H": 38, "N": 15}}, {"branches": 8, "range_cm-1": [624, 722], "kinetic_energy_percent": {"H": 71, "C": 18}}, {"branches": 4, "range_cm-1": [775, 809], "kinetic_energy_percent": {"H": 87}}, {"branches": 4, "range_cm-1": [825, 857], "kinetic_energy_percent": {"N": 30, "C": 30, "H": 25, "S": 11}}, {"branches": 4, "range_cm-1": [864, 881], "kinetic_energy_percent": {"N": 46, "C": 21, "H": 19, "O": 13}}, {"branches": 4, "range_cm-1": [1012, 1018], "kinetic_energy_percent": {"H": 39, "N": 36, "C": 21}}, {"branches": 4, "range_cm-1": [1039, 1045], "kinetic_energy_percent": {"H": 44, "N": 31, "C": 22}}, {"branches": 4, "range_cm-1": [1111, 1124], "kinetic_energy_percent": {"H": 48, "N": 40, "C": 10}}, {"branches": 4, "range_cm-1": [1228, 1253], "kinetic_energy_percent": {"N": 39, "H": 39, "C": 20}}, {"branches": 4, "range_cm-1": [1309, 1333], "kinetic_energy_percent": {"H": 40, "C": 39, "N": 19}}, {"branches": 4, "range_cm-1": [1380, 1387], "kinetic_energy_percent": {"H": 78, "O": 13}}, {"branches": 4, "range_cm-1": [1476, 1498], "kinetic_energy_percent": {"H": 49, "N": 33, "C": 17}}, {"branches": 4, "range_cm-1": [1516, 1540], "kinetic_energy_percent": {"H": 50, "C": 41}}, {"branches": 2, "range_cm-1": [1547, 1552], "kinetic_energy_percent": {"H": 55, "N": 29, "C": 16}}, {"branches": 2, "range_cm-1": [1562, 1573], "kinetic_energy_percent": {"H": 44, "N": 30, "C": 25}}, {"branches": 4, "range_cm-1": [1639, 1657], "kinetic_energy_percent": {"H": 67, "N": 18, "C": 12}}, {"branches": 4, "range_cm-1": [1681, 1727], "kinetic_energy_percent": {"C": 58, "O": 25, "H": 14}}, {"branches": 4, "range_cm-1": [3051, 3052], "kinetic_energy_percent": {"H": 92}}, {"branches": 2, "range_cm-1": [3120, 3122], "kinetic_energy_percent": {"H": 92}}, {"branches": 2, "range_cm-1": [3138, 3186], "kinetic_energy_percent": {"H": 92}}, {"branches": 4, "range_cm-1": [3330, 3356], "kinetic_energy_percent": {"H": 94}}, {"branches": 4, "range_cm-1": [3418, 3440], "kinetic_energy_percent": {"H": 93}}, {"branches": 4, "range_cm-1": [3533, 3541], "kinetic_energy_percent": {"H": 91}}], "zero_point_energy_meV_per_atom": 203.0, "vibrational_free_energy_meV_per_atom": {"50 K": 203, "100 K": 201, "200 K": 195, "298 K": 184, "600 K": 130, "1000 K": 20}, "vibrational_entropy_J_per_K_mol_atoms": {"50 K": 1.5, "100 K": 4.2, "200 K": 8.7, "298 K": 12.4, "600 K": 21.7, "1000 K": 30.8}, "isochoric_heat_capacity_J_per_K_mol_atoms": {"50 K": 2.7, "100 K": 5.0, "200 K": 8.1, "298 K": 10.6, "600 K": 16.0, "1000 K": 19.6}, "isochoric_specific_heat_at_298_K_J_per_g_K": 1.07, "mean_on_site_force_constant_N_per_m": {"C": 845, "H": 247, "O": 457, "N": 816, "S": 201}, "rms_displacement_along_one_axis_at_298_K_Å": {"C": 0.15, "H": 0.218, "O": 0.188, "N": 0.166, "S": 0.17}, "rms_displacement_along_one_axis_at_0_K_Å": {"C": 0.067, "H": 0.142, "O": 0.082, "N": 0.073, "S": 0.068}, "rms_displacement_by_axis_at_298_K_Å": {"C": {"a": 0.137, "b": 0.163, "c": 0.151}, "H": {"a": 0.188, "b": 0.228, "c": 0.238}, "O": {"a": 0.182, "b": 0.211, "c": 0.17}, "N": {"a": 0.145, "b": 0.17, "c": 0.182}, "S": {"a": 0.139, "b": 0.175, "c": 0.196}}}, "structure": {"cell": {"a": 7.206, "b": 7.277, "c": 9.36, "beta": 98.34}, "sites": [["C", "4e", 0.0152, 0.2037, 0.3996], ["C", "4e", 0.4185, 0.7402, 0.7487], ["H", "4e", 0.115, 0.0129, 0.7126], ["H", "4e", 0.1311, 0.514, 0.8113], ["H", "4e", 0.1474, 0.5901, 0.5296], ["H", "4e", 0.382, 0.6317, 0.0502], ["H", "4e", 0.4426, 0.1956, 0.2297], ["O", "4e", 0.3614, 0.6281, 0.8304], ["N", "4e", 0.0084, 0.0483, 0.3258], ["N", "4e", 0.1467, 0.7202, 0.5734], ["N", "4e", 0.3182, 0.7012, 0.1242], ["S", "4e", 0.2225, 0.1916, 0.9617]], "relaxed_in": "r²SCAN+rVV10", "starting_structure": "a measured one from the Crystallography Open Database"}, "ground_state": {"method": "r²SCAN+rVV10", "program": "dft", "energy_above_hull_meV_per_atom": 169, "magnetic_order": "none"}, "notes_on_the_results": {"notes": ["The zone's boundary is listed only where a wave doubles the cell. The softest mode there has 42% of its kinetic energy on S, 36% on N and 15% on C, and moves the atoms mostly along b. S moves furthest."]}, "run_times": {"this_property": ["r²SCAN+rVV10 single point, 328 runs: from 8 s (48 atoms, 32 k-points) to 73 s (96 atoms, 16 k-points) on 16 vCPUs, summing to 2.1 h.", "r²SCAN DFPT permittivity and Born charges with their ground state (48 atoms, 24 k-points, further k-points of its own for the field's response): 24 s on 16 vCPUs (Intel Xeon).", "phonopy, phonon spectrum and thermal properties from given force constants (48 atoms): 19 s on 4 vCPUs (AMD EPYC).", "phonopy, phonon density of states from given force constants (48 atoms): 8 s on 4 vCPUs (AMD EPYC).", "phonopy, phonon dispersion from given force constants (48 atoms): 3 s on 4 vCPUs (AMD EPYC).", "Together these used 34 vCPU-hours."]}}